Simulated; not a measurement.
{"formula": "La2IrAl3", "space_group": "R-3m", "property": "Bader charges", "method": {"name": "r²SCAN, with Bader's analysis of the density", "program": "our DFT code", "known_error": "In our tests on over 100 crystals, our DFT code's and VASP's mean charges of an element differed by 0.01 e in the median, and by about 0.3 e at most, in perchlorates, where our DFT code's match a calculation with all the electrons."}, "notes": ["A Bader charge is not an oxidation state: in a salt it's usually smaller, and in an alloy it also counts how the atoms share the space.", "Our own script averages the atoms' charges, and gives any maximum of the density on a bond between two like atoms of a non-metal or metalloid to those atoms.", "Electrons between the atoms, as in an electride, count as an atom's unless the density has a maximum there.", "The values leave out spin–orbit coupling."], "structure": {"cell": {"a": 5.61, "c": 13.676}, "sites": [["La", "6c", 0, 0, 0.3735], ["Ir", "3a", 0, 0, 0], ["Al", "9d", 0.5, 0, 0.5]], "relaxed_in": "r²SCAN", "starting_structure": "a calculated one from the Alexandria database"}, "values": {"mean_charges_e": {"La": 1.17, "Ir": -2.64, "Al": 0.1}, "mean_basin_volumes_Å3": {"La": 21.7, "Ir": 30.6, "Al": 16.7}}, "ground_state": {"method": "r²SCAN", "program": "our DFT code", "energy_above_hull_meV_per_atom": 68, "magnetic_order": "none"}, "notes_on_the_results": {"notes": ["The remaining notes are on the crystal's structure and ground state.", "Another structure of this formula, one from Alexandria in space group P6_3/mmc, lies 48 meV per atom below the crystal."]}, "run_times": {"this_property": ["Our DFT code, r²SCAN single point with Bader charges (6 atoms, 9×9×9 k-mesh): 13 s on 4 vCPUs (Intel Xeon)."]}}